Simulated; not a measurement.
{"material": "TiIr on GaN(10-10)", "family": "contacts to nitride semiconductors", "design": {"semiconductor": "GaN", "face": "(10-10)", "contact": "TiIr"}, "name": "TiIr on GaN(10-10)", "semiconductor": "GaN", "semiconductor_face": "(10-10)", "contact": "TiIr", "contact_structure": "relaxed from COD 1523519", "contact_space_group": "P4/mmm", "spin": "none, so any magnetic order is left out", "terminating_element": null, "segregated_element": null, "method": "Periodic cells of alternating semiconductor and contact, each with two interfaces and its own orientation of the contact, which takes the strain. The learned potential PET-MAD chose each cell's endings and arrangement. Our DFT code then relaxed all but the semiconductor's middle in r²SCAN (PAW, 480 eV). A barrier joins r²SCAN's Fermi level to the bulk's HSE06 band edges through the electrostatic potential in that middle, with spin–orbit coupling in the valence edge. It and the interface energy are means of the cell's two interfaces. The interface energy is against the bulk semiconductor and a bulk supercell of the strained contact that is free to distort, at the chemical potentials given, which are in the middle of any range that is left free, and against the pure element for any added atoms. That supercell has the area in which the cell was searched, and is at least 8 Å thick. The interface energy with no reservoir has each cell at the potentials that favour it least, of those that the two crystals allow. A relaxation has settled once its forces are under 0.12 eV/Å and the next step promises under 0.03 eV, or once they are under 0.35 eV/Å and two steps have gained under 0.03 eV.", "check_against_measurements": {"summary": "This method failed its comparison with measurements on such contacts. Against published electron barriers of 13 contacts on GaN and AlN, it was 1.16 eV off (root mean square), though studies of n-type and p-type layers differ by more than that among themselves. Within one study, the difference between two contacts was 1.00 eV off, which is worse than the 0.42 eV of predicting none. AlGaN₂, BN, most compounds and interface energies are unchecked. That comparison came before the search was made to favour stoichiometric faces, and a rerun of most of its cases was still worse than predicting none. The calculated gaps of GaN and AlN are 3.15 and 5.61 eV, against a measured 3.43 (Liu et al., MRS Proceedings) and 6.02 (Physical Review B 82, 075208, 2010). So these values are this method's, and aren't known to be a real contact's.", "properties": {}}, "notes": ["with one cell, the barrier is that of the arrangement found, and another search could give a different one", "every interface is clean and at 0 K; the search lets the outer 3 to 4 Å of each crystal mix, which for a reactive metal can take up most or all of the contact, as that may be only 11 Å thick", "the search is short and can miss the lowest arrangement, and the barriers have no image lowering or band bending", "the k-mesh is shifted to leave out the zone's centre, so states at a band's very edge aren't sampled; a negative barrier means that the Fermi level lies in the band, and its size is rough", "VASP supplied the band edges' small steps from the k-mesh to the true extrema, and the spin–orbit shift", "in choosing the cells, any more or less N than a stoichiometric face has was priced at whichever end of the semiconductor's range of chemical potentials favours it least"], "electron_barrier_eV": 0.59, "hole_barrier_eV": 2.56, "hse06_band_gap_eV": 3.15, "interface_energy_J_per_m2": 0.65, "interface_energy_with_no_reservoir_J_per_m2": 0.92, "values_are": "means over the cells", "cells_without_a_result": 0, "barrier_standard_error_eV": 0.27, "barrier_standard_error_is": "from the 0.27 eV by which such a contact's cells usually scatter", "chemical_potentials_against_the_elements_eV": {"Ga": -0.65, "N": -0.65, "Ti": -0.94, "Ir": -0.94}, "cells": [{"contact_face": "(110)", "contact_strains_percent": [-2.7, -5.3], "area_angstrom2": 66.2, "formula": "Ga70Ir34N72Ti35", "electron_barrier_eV": 0.59, "hole_barrier_eV": 2.56, "interface_energy_J_per_m2": 0.65, "rough_electron_barriers_at_the_semiconductors_upper_and_lower_faces_from_the_field_in_its_middle_eV": [0.77, 0.4], "k_mesh": [6, 2, 1], "largest_force_eV_per_angstrom": 0.102, "relaxation_settled": true, "thickest_mixed_layer_angstrom": 0.0, "contact_atoms": 69, "contact_atoms_over_3.6_angstrom_from_the_semiconductors": 50, "structure_from_the_learned_potential": {"lattice_angstrom": [[0.0, 5.194, 0.0], [-12.754, 0.0, 0.0], [-0.689, -0.267, 40.406]], "species": ["Ti", "Ti", "Ti", "Ir", "Ir", "Ti", "Ti", "Ir", "Ir", "Ir", "Ir", "Ir", "Ir", "Ir", "Ir", "Ti", "Ti", "Ti", "Ti", "Ti", "N", "N", "Ga", "Ga", "N", "N", "Ga", "N", "Ga", "Ga", "Ga", "N", "Ga", "N", "N", "N", "Ga", "Ga", "N", "N", "N", "Ga", "Ga", "Ga", "N", "N", "Ga", "Ga", "Ga", "N", "N", "N", "N", "N", "N", "Ga", "Ga", "Ga", "Ga", "Ga", "N", "Ga", "N", "Ga", "N", "Ga", "N", "Ga", "N", "Ga", "N", "Ga", "N", "Ga", "N", "Ga", "N", "Ga", "N", "Ga", "N", "Ga", "N", "Ga", "N", "Ga", "N", "Ga", "N", "Ga", "N", "Ga", "N", "Ga", "N", "Ga", "N", "Ga", "N", "Ga", "N", "Ga", "N", "Ga", "N", "Ga", "N", "Ga", "N", "Ga", "N", "Ga", "N", "Ga", "N", "Ga", "N", "Ga", "N", "Ga", "N", "Ga", "N", "Ga", "Ga", "Ga", "Ga", "N", "N", "N", "N", "N", "Ga", "N", "Ga", "Ga", "N", "N", "Ga", "Ga", "N", "Ga", "N", "Ga", "N", "Ga", "N", "N", "N", "Ga", "Ga", "N", "Ga", "Ga", "N", "Ga", "N", "Ga", "N", "Ga", "N", "N", "Ti", "Ti", "Ti", "Ti", "Ti", "Ir", "Ir", "Ir", "Ir", "Ir", "Ir", "Ti", "Ti", "Ti", "Ti", "Ir", "Ir", "Ti", "Ir", "Ir", "Ir", "Ir", "Ir", "Ir", "Ti", "Ti", "Ti", "Ti", "Ti", "Ir", "Ir", "Ir", "Ir", "Ir", "Ti", "Ti", "Ti", "Ti", "Ti", "Ir", "Ir", "Ir", "Ir", "Ir", "Ti", "Ti", "Ti", "Ti", "Ti"], "cartesian_positions_angstrom": [[-12.182, 4.018, -15.848], [-9.767, 0.684, -15.878], [-7.157, 2.372, -15.87], [-12.223, 1.42, -15.92], [-9.688, 3.255, -15.914], [-2.088, 2.141, -15.675], [-4.56, 4.451, -15.637], [-7.252, 4.99, -15.851], [-1.872, 4.812, -15.692], [-4.722, 1.77, -15.741], [-10.83, 4.882, -13.825], [-0.408, 3.134, -13.801], [-3.268, 3.281, -13.749], [-8.674, 1.685, -13.83], [-6.151, 3.267, -13.761], [-8.548, 4.306, -13.524], [-0.374, 0.598, -13.143], [-6.118, 0.576, -13.165], [-3.224, 0.543, -13.028], [-11.044, 2.592, -12.313], [-7.803, 0.53, -12.103], [-11.492, 0.716, -12.064], [-1.737, 2.783, -11.82], [-4.696, 2.688, -11.833], [-4.738, 0.644, -11.833], [-1.76, 0.717, -11.812], [-7.591, 2.574, -11.791], [-11.148, 3.202, -10.359], [-11.203, 5.179, -10.263], [-7.969, 5.175, -10.162], [-1.62, 5.218, -10.018], [-7.929, 3.215, -10.054], [-4.774, 5.188, -10.016], [-1.616, 3.273, -9.993], [-4.769, 3.242, -10.002], [-9.599, 0.606, -9.321], [-9.599, 2.566, -9.276], [-12.713, 2.587, -9.245], [-12.724, 0.631, -9.221], [-6.405, 0.626, -9.191], [-3.201, 0.648, -9.109], [-6.35, 2.571, -9.094], [-3.186, 2.59, -9.081], [-9.581, 5.179, -7.414], [-9.58, 3.217, -7.442], [-12.728, 3.228, -7.407], [-12.736, 5.187, -7.363], [-6.393, 5.184, -7.323], [-3.188, 5.189, -7.277], [-6.379, 3.233, -7.307], [-3.186, 3.24, -7.284], [-8.005, 0.631, -6.465], [-11.145, 0.634, -6.464], [-1.568, 0.639, -6.434], [-4.801, 0.64, -6.418], [-11.152, 2.591, -6.453], [-8.002, 2.589, -6.443], [-1.561, 2.595, -6.426], [-4.784, 2.592, -6.384], [-4.786, 0.0, -4.574], [-4.784, 3.244, -4.577], [-1.587, 0.001, -4.586], [-1.587, 3.24, -4.603], [-11.156, 0.001, -4.603], [-11.157, 3.235, -4.623], [-7.979, 0.001, -4.6], [-7.979, 3.236, -4.617], [-6.377, 2.599, -3.682], [-6.377, 0.642, -3.682], [-3.188, 2.599, -3.682], [-3.188, 0.642, -3.682], [0.0, 2.599, -3.682], [0.0, 0.642, -3.682], [-9.565, 2.599, -3.682], [-9.565, 0.642, -3.682], [-3.188, 0.002, -1.841], [-3.188, 3.239, -1.841], [0.0, 0.002, -1.841], [0.0, 3.239, -1.841], [-9.565, 0.002, -1.841], [-9.565, 3.239, -1.841], [-6.377, 0.002, -1.841], [-6.377, 3.239, -1.841], [-4.783, 2.599, -0.92], [-4.783, 0.642, -0.92], [-1.594, 2.599, -0.92], [-1.594, 0.642, -0.92], [-11.16, 2.599, -0.92], [-11.16, 0.642, -0.92], [-7.971, 2.599, -0.92], [-7.971, 0.642, -0.92], [-1.594, 0.002, 0.92], [-1.594, 3.239, 0.92], [-11.16, 0.002, 0.92], [-11.16, 3.239, 0.92], [-7.971, 0.002, 0.92], [-7.971, 3.239, 0.92], [-4.783, 0.002, 0.92], [-4.783, 3.239, 0.92], [-3.188, 2.599, 1.841], [-3.188, 0.642, 1.841], [0.0, 2.599, 1.841], [0.0, 0.642, 1.841], [-9.565, 2.599, 1.841], [-9.565, 0.642, 1.841], [-6.377, 2.599, 1.841], [-6.377, 0.642, 1.841], [0.0, 0.002, 3.682], [0.0, 3.239, 3.682], [-9.565, 0.002, 3.682], [-9.565, 3.239, 3.682], [-6.377, 0.002, 3.682], [-6.377, 3.239, 3.682], [-3.188, 0.002, 3.682], [-3.188, 3.239, 3.682], [-1.588, 2.602, 4.604], [-1.592, 0.642, 4.619], [-11.167, 2.6, 4.602], [-11.167, 0.64, 4.618], [-7.975, 2.598, 4.576], [-7.975, 0.646, 4.583], [-4.775, 2.6, 4.583], [-4.775, 0.646, 4.596], [-7.987, 5.193, 6.399], [-4.752, 5.199, 6.419], [-1.581, 5.197, 6.451], [-11.184, 5.193, 6.45], [-7.99, 3.24, 6.417], [-4.753, 3.243, 6.429], [-1.574, 3.24, 6.461], [-11.191, 3.234, 6.46], [-6.374, 0.652, 7.275], [-6.375, 2.602, 7.271], [-9.574, 0.638, 7.338], [-9.583, 2.591, 7.327], [-3.166, 2.603, 7.356], [-3.165, 0.645, 7.39], [-0.014, 0.633, 7.437], [-0.008, 2.596, 7.42], [-6.372, 5.2, 9.072], [-6.379, 3.258, 9.102], [-9.58, 5.182, 9.158], [-9.592, 3.232, 9.178], [-3.148, 5.206, 9.225], [-3.152, 3.251, 9.211], [-0.007, 5.19, 9.279], [-0.01, 3.224, 9.318], [-4.802, 0.686, 9.987], [-7.95, 0.672, 9.983], [-7.965, 2.613, 9.99], [-4.797, 2.632, 10.007], [-11.13, 0.613, 10.133], [-11.127, 2.567, 10.178], [-1.616, 2.628, 10.247], [-1.604, 0.647, 10.336], [-4.884, 0.183, 11.813], [-4.92, 3.308, 11.805], [-7.854, 0.139, 11.799], [-7.929, 3.292, 11.802], [-11.256, 5.152, 12.004], [-10.991, 3.22, 12.05], [-1.861, 3.381, 12.06], [-1.482, 5.285, 12.266], [-6.423, 3.065, 12.976], [-9.332, 3.402, 13.096], [-3.509, 3.236, 13.121], [-11.701, 1.963, 13.416], [-9.266, 0.86, 13.681], [-6.401, 0.623, 13.742], [-3.619, 0.529, 13.856], [-1.26, 2.277, 13.8], [-7.948, 4.338, 15.604], [-5.119, 1.963, 15.833], [-7.692, 1.847, 15.623], [-0.14, 3.55, 15.632], [-10.43, 5.191, 15.602], [-5.254, 4.494, 15.603], [-10.381, 2.626, 15.723], [-2.573, 4.207, 15.942], [-2.601, 1.646, 15.851], [-0.058, 0.875, 15.911], [-9.081, 1.022, 17.865], [-6.634, 3.052, 17.953], [-1.357, 2.63, 18.07], [-11.573, 4.398, 17.964], [-3.802, 0.696, 18.075], [-9.047, 3.65, 17.845], [-6.398, 0.405, 17.899], [-1.363, 5.192, 18.015], [-11.601, 1.832, 17.929], [-4.054, 3.336, 17.977], [-7.929, 4.588, 20.096], [-5.273, 1.856, 20.204], [-0.146, 1.011, 20.199], [-10.318, 2.793, 20.107], [-2.559, 4.403, 20.235], [-7.756, 1.962, 20.106], [-5.243, 4.444, 20.183], [-0.1, 3.59, 20.202], [-10.37, 0.23, 20.117], [-2.761, 1.838, 20.236], [-6.693, 3.062, 22.351], [-3.868, 0.682, 22.416], [-11.625, 4.615, 22.34], [-9.093, 1.191, 22.311], [-1.438, 2.762, 22.387], [-6.416, 0.406, 22.401], [-4.087, 3.322, 22.453], [-11.642, 2.018, 22.33], [-9.105, 3.812, 22.331], [-1.445, 5.35, 22.45]]}, "structure_relaxed_in_r2scan": {"lattice_angstrom": [[0.0, 5.194, 0.0], [-12.754, 0.0, 0.0], [-0.6, -0.343, 40.253]], "species": ["Ti", "Ti", "Ti", "Ir", "Ir", "Ti", "Ti", "Ir", "Ir", "Ir", "Ir", "Ir", "Ir", "Ir", "Ir", "Ti", "Ti", "Ti", "Ti", "Ti", "N", "N", "Ga", "Ga", "N", "N", "Ga", "N", "Ga", "Ga", "Ga", "N", "Ga", "N", "N", "N", "Ga", "Ga", "N", "N", "N", "Ga", "Ga", "Ga", "N", "N", "Ga", "Ga", "Ga", "N", "N", "N", "N", "N", "N", "Ga", "Ga", "Ga", "Ga", "Ga", "N", "Ga", "N", "Ga", "N", "Ga", "N", "Ga", "N", "Ga", "N", "Ga", "N", "Ga", "N", "Ga", "N", "Ga", "N", "Ga", "N", "Ga", "N", "Ga", "N", "Ga", "N", "Ga", "N", "Ga", "N", "Ga", "N", "Ga", "N", "Ga", "N", "Ga", "N", "Ga", "N", "Ga", "N", "Ga", "N", "Ga", "N", "Ga", "N", "Ga", "N", "Ga", "N", "Ga", "N", "Ga", "N", "Ga", "N", "Ga", "N", "Ga", "N", "Ga", "Ga", "Ga", "Ga", "N", "N", "N", "N", "N", "Ga", "N", "Ga", "Ga", "N", "N", "Ga", "Ga", "N", "Ga", "N", "Ga", "N", "Ga", "N", "N", "N", "Ga", "Ga", "N", "Ga", "Ga", "N", "Ga", "N", "Ga", "N", "Ga", "N", "N", "Ti", "Ti", "Ti", "Ti", "Ti", "Ir", "Ir", "Ir", "Ir", "Ir", "Ir", "Ti", "Ti", "Ti", "Ti", "Ir", "Ir", "Ti", "Ir", "Ir", "Ir", "Ir", "Ir", "Ir", "Ti", "Ti", "Ti", "Ti", "Ti", "Ir", "Ir", "Ir", "Ir", "Ir", "Ti", "Ti", "Ti", "Ti", "Ti", "Ir", "Ir", "Ir", "Ir", "Ir", "Ti", "Ti", "Ti", "Ti", "Ti"], "cartesian_positions_angstrom": [[-12.177, 3.998, -15.851], [-9.784, 0.733, -15.802], [-7.171, 2.436, -15.805], [-12.243, 1.379, -15.881], [-9.677, 3.302, -15.87], [-2.087, 2.038, -15.597], [-4.551, 4.534, -15.639], [-7.246, 5.076, -15.794], [-1.86, 4.748, -15.632], [-4.735, 1.843, -15.703], [-10.828, 4.888, -13.772], [-0.394, 3.103, -13.785], [-3.284, 3.323, -13.745], [-8.633, 1.736, -13.766], [-6.131, 3.368, -13.733], [-8.55, 4.359, -13.487], [-0.387, 0.578, -13.144], [-6.139, 0.633, -13.155], [-3.242, 0.536, -13.029], [-11.061, 2.568, -12.362], [-7.8, 0.582, -12.059], [-11.517, 0.7, -12.048], [-1.746, 2.777, -11.834], [-4.68, 2.718, -11.827], [-4.749, 0.696, -11.818], [-1.788, 0.71, -11.802], [-7.528, 2.637, -11.777], [-11.148, 3.2, -10.348], [-11.212, 5.17, -10.276], [-7.972, 5.206, -10.161], [-1.623, 5.217, -10.029], [-7.923, 3.248, -10.036], [-4.775, 5.21, -10.024], [-1.616, 3.276, -9.996], [-4.764, 3.269, -9.98], [-9.604, 0.624, -9.309], [-9.605, 2.586, -9.294], [-12.705, 2.593, -9.267], [-12.731, 0.639, -9.214], [-6.404, 0.652, -9.175], [-3.201, 0.662, -9.101], [-6.348, 2.599, -9.092], [-3.18, 2.604, -9.086], [-9.582, 5.187, -7.429], [-9.579, 3.225, -7.43], [-12.73, 3.232, -7.4], [-12.737, 5.191, -7.377], [-6.393, 5.199, -7.33], [-3.189, 5.199, -7.287], [-6.377, 3.248, -7.29], [-3.185, 3.251, -7.272], [-8.007, 0.639, -6.46], [-11.145, 0.636, -6.461], [-1.567, 0.642, -6.429], [-4.8, 0.65, -6.411], [-11.153, 2.594, -6.461], [-8.003, 2.597, -6.447], [-1.559, 2.598, -6.434], [-4.782, 2.6, -6.387], [-4.786, 0.001, -4.579], [-4.783, 3.245, -4.568], [-1.587, 0.0, -4.592], [-1.586, 3.239, -4.598], [-11.156, 0.002, -4.611], [-11.157, 3.236, -4.618], [-7.98, 0.003, -4.607], [-7.98, 3.238, -4.609], [-6.377, 2.599, -3.682], [-6.377, 0.642, -3.682], [-3.188, 2.599, -3.682], [-3.188, 0.642, -3.682], [0.0, 2.599, -3.682], [0.0, 0.642, -3.682], [-9.565, 2.599, -3.682], [-9.565, 0.642, -3.682], [-3.188, 0.002, -1.841], [-3.188, 3.239, -1.841], [0.0, 0.002, -1.841], [0.0, 3.239, -1.841], [-9.565, 0.002, -1.841], [-9.565, 3.239, -1.841], [-6.377, 0.002, -1.841], [-6.377, 3.239, -1.841], [-4.783, 2.599, -0.92], [-4.783, 0.642, -0.92], [-1.594, 2.599, -0.92], [-1.594, 0.642, -0.92], [-11.16, 2.599, -0.92], [-11.16, 0.642, -0.92], [-7.971, 2.599, -0.92], [-7.971, 0.642, -0.92], [-1.594, 0.002, 0.92], [-1.594, 3.239, 0.92], [-11.16, 0.002, 0.92], [-11.16, 3.239, 0.92], [-7.971, 0.002, 0.92], [-7.971, 3.239, 0.92], [-4.783, 0.002, 0.92], [-4.783, 3.239, 0.92], [-3.188, 2.599, 1.841], [-3.188, 0.642, 1.841], [0.0, 2.599, 1.841], [0.0, 0.642, 1.841], [-9.565, 2.599, 1.841], [-9.565, 0.642, 1.841], [-6.377, 2.599, 1.841], [-6.377, 0.642, 1.841], [0.0, 0.002, 3.682], [0.0, 3.239, 3.682], [-9.565, 0.002, 3.682], [-9.565, 3.239, 3.682], [-6.377, 0.002, 3.682], [-6.377, 3.239, 3.682], [-3.188, 0.002, 3.682], [-3.188, 3.239, 3.682], [-1.589, 2.602, 4.613], [-1.592, 0.643, 4.607], [-11.167, 2.601, 4.613], [-11.167, 0.642, 4.606], [-7.976, 2.597, 4.583], [-7.973, 0.648, 4.57], [-4.776, 2.599, 4.592], [-4.775, 0.645, 4.589], [-7.982, 5.196, 6.398], [-4.752, 5.198, 6.427], [-1.584, 5.196, 6.453], [-11.182, 5.197, 6.455], [-7.989, 3.243, 6.41], [-4.754, 3.242, 6.426], [-1.575, 3.24, 6.458], [-11.192, 3.239, 6.46], [-6.374, 0.658, 7.265], [-6.378, 2.606, 7.284], [-9.564, 0.644, 7.316], [-9.581, 2.596, 7.337], [-3.166, 2.601, 7.37], [-3.167, 0.644, 7.381], [-0.016, 0.63, 7.418], [-0.011, 2.594, 7.433], [-6.378, 5.21, 9.08], [-6.384, 3.268, 9.096], [-9.573, 5.197, 9.155], [-9.589, 3.248, 9.166], [-3.143, 5.2, 9.238], [-3.157, 3.246, 9.209], [-0.01, 5.196, 9.287], [-0.022, 3.23, 9.304], [-4.801, 0.684, 9.975], [-7.95, 0.693, 9.979], [-7.967, 2.631, 10.012], [-4.806, 2.623, 10.014], [-11.121, 0.627, 10.092], [-11.132, 2.572, 10.168], [-1.626, 2.6, 10.259], [-1.601, 0.622, 10.321], [-4.896, 0.165, 11.801], [-4.949, 3.295, 11.796], [-7.868, 0.18, 11.817], [-7.926, 3.356, 11.798], [-11.239, 5.162, 11.98], [-10.994, 3.242, 12.006], [-1.899, 3.337, 12.058], [-1.494, 5.224, 12.288], [-6.44, 3.142, 13.01], [-9.344, 3.401, 13.092], [-3.549, 3.195, 13.127], [-11.681, 1.975, 13.368], [-9.242, 0.945, 13.693], [-6.378, 0.679, 13.734], [-3.601, 0.503, 13.801], [-1.211, 2.289, 13.769], [-7.922, 4.404, 15.599], [-5.047, 2.032, 15.74], [-7.673, 1.925, 15.567], [-0.118, 3.548, 15.549], [-10.409, 5.203, 15.556], [-5.245, 4.561, 15.572], [-10.378, 2.668, 15.701], [-2.594, 4.137, 15.89], [-2.555, 1.583, 15.778], [-0.03, 0.855, 15.86], [-9.054, 1.073, 17.825], [-6.574, 3.128, 17.864], [-1.311, 2.588, 18.002], [-11.559, 4.401, 17.935], [-3.782, 0.636, 17.982], [-9.02, 3.676, 17.802], [-6.381, 0.495, 17.875], [-1.332, 5.152, 17.949], [-11.582, 1.835, 17.86], [-3.986, 3.278, 17.95], [-7.888, 4.613, 20.038], [-5.2, 1.843, 20.131], [-0.029, 0.97, 20.11], [-10.289, 2.815, 20.066], [-2.529, 4.269, 20.131], [-7.692, 2.022, 20.035], [-5.214, 4.44, 20.126], [-0.078, 3.542, 20.194], [-10.276, 0.251, 20.038], [-2.681, 1.669, 20.161], [-6.622, 3.088, 22.286], [-3.804, 0.51, 22.357], [-11.419, 4.656, 22.213], [-9.02, 1.215, 22.235], [-1.561, 2.474, 22.336], [-6.349, 0.452, 22.282], [-4.028, 3.153, 22.348], [-11.642, 2.046, 22.269], [-9.007, 3.814, 22.267], [-1.322, 5.092, 22.33]]}}], "notes_on_the_results": {"notes": ["at this strain the contact's ideal crystal is unstable, and distorts in the cell as it does in the bulk; the interface energy is rough, since a thin film needn't distort just as that bulk does, and each 0.03 eV an atom between them is worth about 0.3 J/m², or 39% of the interface energy", "the search could add or remove atoms at the chemical potentials given, as if from a reservoir, and the interface energy includes what that gained; had the two crystals been their only source, with pure elements left over, the same cells would give 0.92 J/m², or less if those elements reacted in turn"]}, "run_times": ["structure search with the learned potential PET-MAD (211 atoms): 1,149 s on 16 vCPUs (AMD EPYC).", "r²SCAN relaxation in our DFT code (211 atoms): 1,713 s on 16 vCPUs (Intel Xeon).", "r²SCAN single point in our DFT code (211 atoms): 1,790 s on 16 vCPUs (AMD EPYC).", "relaxation of the strained bulk contact with the learned potential PET-MAD (2 atoms): 10 s on 4 vCPUs (Intel Xeon).", "relaxations of a shaken bulk supercell with the learned potential PET-MAD (40 atoms): 27 s on 16 vCPUs (Intel Xeon).", "r²SCAN relaxation of a bulk supercell of the contact in our DFT code (40 atoms): 143 s on 16 vCPUs (Intel Xeon).", "r²SCAN single point of a bulk supercell of the contact in our DFT code, 2 runs (40 atoms): 41 to 70 s each on 16 vCPUs (AMD EPYC, Intel Xeon).", "r²SCAN single points of the bulk references in our DFT code (2 atoms): 3 s on 16 vCPUs (AMD EPYC)."]}